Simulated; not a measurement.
{"formula": "Pd2RhSn", "space_group": "P4/mmm", "property": "optical response and colour of a metal", "method": {"name": "r²SCAN", "program": "dft", "known_error": "In our tests on 21 metals, its reflectance near 633 nm missed the measured one by 4 percentage points in the median, but by 19 to 28 in copper, TiN and AuAl₂, and in an earlier test by 38 in VN."}, "notes": ["The spectrum is that of independent particles, without local fields or spin–orbit coupling. The free electrons' damping isn't calculated, but taken as 0.1 eV. The transitions between bands are smeared by 0.1 eV, and their lifetimes, which would smooth peaks and dips, are left out.", "A reflectance is a flat surface's at normal incidence, and the colour is that of its mirror reflection in daylight. They and ε are means over polarisations. The film is free-standing and has that mean ε, and the sunlight is AM1.5G. The sphere is far smaller than the wavelength, and a value for a range is a mean over photon energy.", "The lowest plasmon is taken as the first energy at which ε₁ rises through zero with an ε₂ under 2, or under 5 if that zero is sharp. The strongest peak of energy loss can lie far higher. Over 8 eV ε₁ often grazes zero, so the plasmon can be many eV wide, and another zero could have counted. Its energy hasn't been tested against measurement."], "structure": {"cell": {"a": 3.923, "c": 4.081}, "sites": [["Pd", "2e", 0, 0.5, 0.5], ["Rh", "1a", 0, 0, 0], ["Sn", "1c", 0.5, 0.5, 0]], "relaxed_in": "r²SCAN", "starting_structure": "a calculated one from the Alexandria database"}, "values": {"unscreened_plasma_energy_of_free_electrons_eV": 4.44, "least_unscreened_plasma_energy_over_polarisations_eV": 3.84, "polarisation_of_plasmon_and_onset": "across c", "lowest_plasmon_eV": 18.56, "interband_onset_eV": null, "reflectance_percent": {"450 nm": 59, "550 nm": 59, "633 nm": 61, "650 nm": 61}, "permittivity_at_633_nm": {"ε1": -3.2, "ε2": 27}, "interband_ε2": {"0.5 eV": 20, "0.75 eV": 32, "1 eV": 41, "1.25 eV": 38, "1.5 eV": 33, "2 eV": 26, "3 eV": 17, "5 eV": 5.8}, "plasmonic_quality_−ε1/ε2_at_633_nm": 0.12, "colour_CIELAB": {"L*": 82, "a*": 1, "b*": 0, "C*": 2}, "sunlight_absorbed_by_an_opaque_piece_percent": 38, "daylight_through_a_10_nm_film_percent": 18, "width_of_hyperbolic_range_eV": 0.0, "absorption_of_a_small_sphere_in_water_um2_per_um3": {"400 to 700 nm": 13, "700 to 1350 nm": 3.8}, "mean_interband_ε2_from_800_to_2500_nm": 34}, "ground_state": {"method": "r²SCAN", "program": "dft", "energy_above_hull_meV_per_atom": 72, "magnetic_order": "none"}, "notes_on_the_results": {"notes": ["The free electrons' plasma energy is 4.44 eV (4.7 across c and 3.8 along c). The plasmon is given for light polarised across c, where the crystal conducts best. That polarisation's ε₁ first rises through zero at 0.76 eV, but with an ε₂ of 35 that is too damped to count as a plasmon. The lowest zero that is sharp, or has little loss, is the plasmon at 18.56 eV.", "Up to 8 eV, the mean ε₂ of the transitions between bands has a local peak of 42 at 1.1 eV. For light polarised across c, the ε₂ of the transitions between bands is already over 1 at 0.3 eV, the lowest energy that is looked at, so no onset is given. A clear window, in which it stays under 1 just above the plasmon, is looked for only where the plasmon lies under 5 eV.", "At 633 nm, by axis, ε is −6.2 + 26i across c and 2.9 + 30i along c. Depending on the polarisation, it reflects 62% across c and 58% along c, a contrast of 4 points.", "The absorption of a small sphere of it in water has no strong, clear peak between 0.5 and 5 eV, but rises to 90 μm² per μm³ by 5 eV. The sphere's plasmon needs ε₁ near −3.5 and a small ε₂.", "From 1.17 eV to 2.45 eV, ε₁ is negative for one polarisation and positive for another, and that is the widest of several such stretches. But to count as hyperbolic it has to be larger in size than ε₂ in both, and no such range is 0.05 eV wide. Within that stretch it comes nearest at 1.76 eV, where ε is −6.6 + 30i across c and 7.0 + 32i along c."]}, "run_times": {"this_property": ["r²SCAN single point with independent-particle optics (4 atoms, 896 k-points, 448-point k-mesh for the optics, 69 bands, k·p interpolation between the k-points): 43 s on 4 vCPUs (AMD EPYC)."]}}